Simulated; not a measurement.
{"formula": "Rb2PtSb2", "space_group": "Cmcm", "property": "band gap", "method": {"name": "HSE06, without phonons or spin–orbit coupling, but for the values that name the coupling", "program": "dft", "known_error": "In our tests on nine compounds of Pd, Pt or Ir without moments, none an oxide, fluoride or chloride, HSE06 missed the measured gap by 0.3 eV on average, either way."}, "notes": ["HSE06's band edges were sought on its k-mesh, at points where the ground state's bands lie at or near their edges, and where its own levels pointed to a narrower gap. So a place that symmetry doesn't fix is usually taken from those bands, and is only rough.", "The change that spin–orbit coupling makes to the gap is from HSE06 made self-consistent with it.", "Coordinates of k are in the reciprocal axes of the conventional cell."], "structure": {"cell": {"a": 7.169, "b": 14.69, "c": 6.63}, "sites": [["Rb", "4c", 0, 0.1962, 0.25], ["Rb", "4c", 0, 0.5994, 0.25], ["Pt", "4a", 0, 0, 0], ["Sb", "8g", 0.196, 0.8951, 0.25]], "relaxed_in": "r²SCAN+rVV10", "starting_structure": "a calculated one from the Alexandria database"}, "values": {"band_gap_eV": 1.2, "gap_type": "indirect", "valence_top_at": "zone-boundary point k = (0, 1, 0.5)", "conduction_bottom_at": "near k = (0.5, 0, 0)", "least_direct_gap_eV": 1.23, "least_direct_gap_at": "near k = (0.5, 0, 0)", "band_gap_with_spin_orbit_eV": 1.12, "least_direct_gap_with_spin_orbit_eV": 1.15}, "ground_state": {"method": "r²SCAN+rVV10", "program": "dft", "energy_above_hull_meV_per_atom": 0, "band_gap_eV": 0.8, "band_gap_with_spin_orbit_eV": 0.75, "magnetic_order": "none"}, "run_times": {"this_property": ["HSE06 single point with band energies, 2 runs (10 atoms): 20 s (48 k-points, bands at 7 k-points) and 25 s (3×3×3 k-mesh, bands at 3 k-points) on 16 vCPUs.", "HSE06+SOC single point with band energies (10 atoms, 3×3×3 k-mesh, bands at 3 k-points): 2.2 min on 32 vCPUs (Intel Xeon).", "Together these used 82 vCPU-minutes."]}}